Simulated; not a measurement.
{"film": "amorphous In–Ga–Zn oxide (In:Ga:Zn = 1:3:2)", "defect": "one added H", "method": "Plane-wave PAW DFT in VASP 6.6.1, with the potentials In_d, Ga_d_GW, Zn, O and H, at 450 eV, in a periodic amorphous cell of about 72 metal atoms, made self-consistent at the one k-point (¼, ¼, ¼). Each run begins with a rough one in PBEsol, which in a charged cell gives a BRMIX warning, as it starts from neutral atoms. Every run is a single point at a structure that r²SCAN relaxed in our DFT code, in a cell that a learned potential had quenched. A defect's structure is a minimum from a search about one site. It needn't be the lowest there, nor its charge the stable one. The cell has one defect for about 100 O, and a uniform background cancels any charge. Its O are matched to the perfect film's by the least movement, which also names any vacant site, and a distance from the defect is from the nearest of that site and its H. The O K edge is the absorption of X-rays by one O's 1s electron, in the dipole approximation, as the mean of three polarisations. The cell is made self-consistent, without spin, with a whole 1s electron or half of one taken from that O and from the cell, in the meta-GGA r²SCAN or LAK. With that density held, the empty levels are found at four special k-points. A line's energy is its level, plus the cost in total energy of the whole hole in the same functional, plus one constant for each method, which puts crystalline ZnO's highest peak at 537.6 eV, the median of seven published spectra, which span 1.1 eV. Lines are Gaussians, 1 eV wide at half height, and there are no vibrations or excitations of a second electron. Everything is for 528 to 548 eV. The edge is where the cross-section first reaches 0.25 Mb, the mean energy is weighted by it, and a peak is a maximum that stands out by 3% of the highest. An initial-state shift is the depth of r²SCAN's 1s level with no hole, less the mean in the perfect cell. For that, the levels of the half of the atoms that lie furthest from the defect are aligned with the perfect cell's. The O is the hydroxyl's, or at a vacancy the one within 4 Å whose level the vacancy changes most, up or down. It's compared with the O at the same site of the perfect film. A film's spectrum would be the mean over all its O. The initial-state shifts aren't corrected for the charged defect's periodic images or background. In, Ga and Zn count as bonded to O within 2.65, 2.35 and 2.5 Å, and to H within 2.45, 2.2 and 2.25, and H to O within 1.3.", "film's_making": "The film is modelled by 8 cubic, periodic and stoichiometric cells of 168 atoms, with no surface and no hydrogen of their own. A learned potential cooled each from a melt, at 10 K/ps from 1,900 to 700 K, at no pressure. r²SCAN relaxed the cells to zero pressure, though a cube keeps a shear stress of about 1 GPa, and aged them: it put a vacancy (neutral, and +2) or a proton at each O, or a hydride beside each metal atom, relaxed, undid that and relaxed again, and kept any form that was over 0.04 eV lower with no O–O or metal–metal bond. A wider search can still find lower ones. A sputtered or ALD film isn't made so, and its structure may differ.", "known_errors": "At three sites in r²SCAN with a whole hole, a 3×3×3 mesh in place of the four k-points changed the cross-section by 1% on average, and moved the edge and peaks by at most 0.1 eV, though a faint peak can come or go. No larger cell was tried, and no second code has repeated a spectrum.", "lab_check": "Six measured peaks of crystalline β-Ga₂O₃, In₂O₃ and Mg(OH)₂ were compared with our nearest ones. On the scale that we had fixed beforehand, from the highest peaks of ZnO and MgO, r²SCAN's with a whole hole were 1.0 eV off on average, or 30% of the peaks' spacing, which misses our bar of 15%. That matched different peaks of MgO, so after seeing the spectra we set the scale here on ZnO alone. On it the miss is 0.5 eV (15%) with a whole hole in either functional, which is no fresh test. Half a hole does as well on the oxides, but gives no separate first peak in the hydroxide. The heights weren't checked, and we found no measured spectrum of a film like these or of a defect.", "series": "O K edges: added H atoms in amorphous In–Ga–Zn oxide (In:Ga:Zn = 1:3:2)", "cell": {"name": "cell 4, site 126", "atoms_with_no_defect": "In12 Ga36 Zn24 O96", "side_Å": 12.92, "film's_density_g/cm³": 5.48}, "charge": "+1", "hydrogen_is": "a hydroxyl", "atoms_within_4_Å_of_the_defect_or_described_below,_by_their_numbers_in_this_cell,_xyz_in_Å": "H 168: 0.00 0.00 0.00; O 76: -0.57 -0.73 0.37; O 126: 0.64 1.34 -0.63; Zn 64: -1.76 0.48 1.30; Zn 67: 2.17 0.78 0.48; Ga 37: -0.04 0.75 -2.25; Zn 51: -0.82 -2.12 -1.01; Zn 63: 0.91 -1.97 1.33; O 139: 1.79 -0.36 2.00; O 98: 0.95 -0.75 -2.57; O 150: -1.76 0.03 -2.41; O 99: 0.92 -2.87 -0.39; O 84: -0.88 0.70 3.12; O 140: 3.29 -0.39 -0.57; O 109: -3.48 -0.18 0.55; O 134: 0.46 3.17 1.54; Ga 44: 0.94 0.34 3.45; In 10: 0.81 3.52 -0.50; Zn 48: -3.38 0.34 -1.34; O 163: -2.39 2.31 1.52; Ga 12: 2.75 -0.78 -2.32; O 75: -2.60 -2.86 -0.29; O 132: -2.17 -2.01 2.56; O 128: -0.32 2.27 -3.18; Ga 18: -3.29 -1.92 1.11", "about_this_form": ["A wider search in r²SCAN has since found a lower form at this site and charge."], "O": "atom 76", "is": "a hydroxyl's O", "neighbours_(and_how_many_O_each_metal_has)": "Zn at 1.94 Å (4 O), Zn at 1.98 Å (4 O), Zn at 2.16 Å (4 O); H at 0.998 Å", "from_the_defect_Å": 1.0, "in_the_perfect_film": "Zn at 1.89 Å (4 O), Zn at 1.92 Å (4 O), Zn at 2.03 Å (4 O), Ga at 2.07 Å (5 O)", "moved_from_there_Å": 0.6, "initial-state_shift_in_r²SCAN_eV": 0.69, "of_which_the_change_from_the_perfect_film_eV": 1.12, "absorption_in_the_perfect_film": {"cross-section_in_Mb_at_every_0.5_eV_from_528_eV": {"r²SCAN, whole hole": "0.00 0.00 0.00 0.00 0.00 0.01 0.03 0.07 0.15 0.28 0.47 0.77 1.02 1.04 0.97 0.87 0.74 0.63 0.62 0.65 0.70 0.71 0.72 0.76 0.72 0.72 0.76 0.71 0.59 0.51 0.48 0.49 0.49 0.46 0.43 0.41 0.39 0.37 0.34 0.34 0.33", "r²SCAN, half a hole": "0.00 0.00 0.00 0.00 0.01 0.03 0.06 0.11 0.18 0.27 0.46 0.70 0.84 0.97 1.04 0.97 0.84 0.76 0.72 0.69 0.66 0.69 0.83 1.00 0.99 0.94 0.89 0.82 0.75 0.67 0.64 0.63 0.61 0.59 0.56 0.53 0.49 0.45 0.43 0.42 0.39", "LAK, whole hole": "0.00 0.00 0.00 0.00 0.00 0.01 0.03 0.08 0.17 0.30 0.50 0.81 0.99 0.99 0.93 0.83 0.68 0.59 0.60 0.62 0.65 0.66 0.70 0.75 0.71 0.70 0.73 0.68 0.56 0.49 0.45 0.47 0.48 0.46 0.43 0.40 0.38 0.35 0.33 0.33 0.33"}, "peaks_in_eV_(and_Mb)": {"r²SCAN, whole hole": "534.3 (1.05), 539.5 (0.76), 541.0 (0.76)", "r²SCAN, half a hole": "534.9 (1.04), 539.7 (1.01)", "LAK, whole hole": "534.2 (1.00), 539.5 (0.75), 541.0 (0.73)"}, "edge_eV": {"r²SCAN, whole hole": 532.4, "r²SCAN, half a hole": 532.4, "LAK, whole hole": 532.33}, "mean_energy_eV": {"r²SCAN, whole hole": 539.08, "r²SCAN, half a hole": 539.46, "LAK, whole hole": 539.05}}, "absorption_with_the_defect": {"cross-section_in_Mb_at_every_0.5_eV_from_528_eV": {"r²SCAN, whole hole": "0.00 0.00 0.00 0.00 0.00 0.00 0.00 0.00 0.00 0.02 0.05 0.14 0.29 0.51 0.83 1.09 1.05 1.03 1.00 0.88 0.83 0.87 0.81 0.77 0.89 1.09 1.08 0.89 0.77 0.73 0.65 0.51 0.46 0.47 0.44 0.42 0.38 0.35 0.37 0.39 0.40", "r²SCAN, half a hole": "0.00 0.00 0.00 0.00 0.00 0.00 0.00 0.00 0.01 0.04 0.08 0.14 0.23 0.41 0.68 0.82 0.90 1.03 1.00 0.81 0.76 0.77 0.71 0.65 0.75 0.97 1.15 1.21 1.21 1.20 1.04 0.85 0.74 0.66 0.62 0.56 0.49 0.47 0.49 0.49 0.49", "LAK, whole hole": "0.00 0.00 0.00 0.00 0.00 0.00 0.00 0.00 0.00 0.02 0.05 0.14 0.28 0.49 0.80 1.06 1.04 1.02 0.99 0.86 0.80 0.86 0.83 0.77 0.86 1.03 1.08 0.90 0.74 0.69 0.62 0.50 0.44 0.45 0.43 0.42 0.38 0.35 0.36 0.39 0.39"}, "peaks_in_eV_(and_Mb)": {"r²SCAN, whole hole": "535.6 (1.10), 538.5 (0.87), 540.7 (1.12)", "r²SCAN, half a hole": "536.7 (1.05), 542.2 (1.21)", "LAK, whole hole": "535.6 (1.08), 538.6 (0.87), 540.8 (1.10)"}, "edge_eV": {"r²SCAN, whole hole": 533.88, "r²SCAN, half a hole": 534.09, "LAK, whole hole": 533.91}, "mean_energy_eV": {"r²SCAN, whole hole": 539.9, "r²SCAN, half a hole": 540.62, "LAK, whole hole": 539.91}}, "change_from_the_perfect_film_eV": {"edge": {"r²SCAN, whole hole": 1.48, "r²SCAN, half a hole": 1.68, "LAK, whole hole": 1.58}, "mean energy": {"r²SCAN, whole hole": 0.82, "r²SCAN, half a hole": 1.16, "LAK, whole hole": 0.86}}, "run_times": ["r²SCAN ground state, with core levels and field gradients, in VASP, 2 runs (168 to 169 atoms): 733 to 820 s each on 16 vCPUs (Intel Xeon).", "r²SCAN single point with a core hole, and its absorption at that density, in VASP, 2 runs (168 to 169 atoms): 1,524 to 1,565 s each on 16 vCPUs (Intel Xeon).", "r²SCAN single point with half a core hole, and its absorption at that density, in VASP, 2 runs (168 to 169 atoms): 2,306 to 2,457 s each on 16 vCPUs (AMD EPYC).", "LAK single point with a core hole, and its absorption at that density, in VASP, 2 runs (168 to 169 atoms): 2,225 to 2,379 s each on 16 vCPUs (AMD EPYC, Intel Xeon).", "LAK ground state, with core levels and field gradients, in VASP, 2 runs (168 to 169 atoms): 602 to 647 s each on 16 vCPUs (Intel Xeon)."]}